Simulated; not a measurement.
{"formula": "Rb2GaVF6", "space_group": "R-3m", "property": "band gap", "method": {"name": "HSE06, without phonons or spin–orbit coupling", "program": "dft", "known_error": "In our tests on 44 magnetic insulators of 3d metals, HSE06 missed the measured gap, mostly an edge of absorption, by 0.7 eV on average, and was usually too wide."}, "notes": ["The least direct gap is taken within one spin.", "HSE06's band edges were sought on its k-mesh, at points where the ground state's bands lie at or near their edges, and where its own levels pointed to a narrower gap. So a place that symmetry doesn't fix is usually taken from those bands, and is only rough.", "Excitations within a partly filled d shell can absorb light far below this gap.", "Coordinates of k are in the reciprocal axes of the conventional cell.", "The remaining notes are on the crystal's structure and ground state.", "r²SCAN+U can choose the wrong magnetic order, or give one to a crystal that really has none.", "With a U, an order of the d orbitals can distort a crystal far more than it really does."], "caution": "The crystal's structure or ground state is in some doubt; see the notes after the results.", "values": {"band_gap_eV": 3.64, "gap_type": "indirect", "valence_top_at": "near k = (0.4, 0.2, 0.5)", "conduction_bottom_at": "zone-boundary point k = (0, 0, 1.5)", "least_direct_gap_eV": 3.67, "least_direct_gap_at": "zone-boundary point k = (0, 0, 1.5)", "sizes_of_the_largest_moments_within_atomic_spheres_μB": {"V": 1.55}}, "structure": {"cell": {"a": 6.211, "c": 15.354}, "sites": [["Rb", "6c", 0, 0, 0.2487], ["Ga", "3a", 0, 0, 0], ["V", "3b", 0, 0, 0.5], ["F", "18h", 0.1477, 0.8523, 0.5732]], "relaxed_in": "r²SCAN+U (U = 1 eV on V)", "starting_structure": "a calculated one from the Alexandria database"}, "ground_state": {"method": "r²SCAN+U", "program": "dft", "energy_above_hull_meV_per_atom": 118, "band_gap_eV": 1.85, "magnetic_order": "ferromagnetic", "kind_of_order_is_decided_in_this_method": false}, "notes_on_the_results": {"notes": ["Both edges belong to the majority spin.", "The remaining notes are on the crystal's structure and ground state.", "The crystal's structure is within 0.1 Å of space group Fm-3m.", "The crystal's relaxation began in space group Fm-3m with 10 atoms in the primitive cell, and didn't keep that symmetry.", "The magnetic order is undecided, since the lowest states are too close to rank with confidence."]}, "run_times": {"this_property": ["HSE06 single point with band energies (10 atoms, 50 k-points, bands at 2 k-points, spin-polarised): 13 s on 16 vCPUs (AMD EPYC)."]}}